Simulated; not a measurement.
{"formula": "Sr2Ir2In3", "space_group": "C2/m", "property": "orbital make-up of the electronic states", "method": {"name": "r²SCAN, with Löwdin's projections of the states", "program": "our DFT code", "known_error": "In our tests on 61 crystals, our DFT code and VASP agreed within 0.05 eV on a centre and 1 point on a share nine times in ten, but another choice of orbitals often changes a share by 10 to 60% of itself, and typically moves a centre by 0.1 eV, or by 0.3 for an early metal's d and 0.7 for a metal's p."}, "notes": ["Our DFT code projects the states on free atoms' orbitals, made orthogonal by Löwdin's method, and our own script averages over energy, so counts and shares are approximate.", "A shell's centre is the mean energy of the middle 80% of its filled states, over all its element's atoms, and its marks are the means around their 10% and 90% points. Its count includes its share of the bonds, so a formally empty shell has one too.", "Energies are from the Fermi level, and states are counted down to −12 eV, or −17 for In 5s and In 5p. A shell may have gaps between its marks, so its centre is a mean and needn't be a level. Weight in a distant band can pull a mark far out, and the centre too.", "Densities of states are of both spins, and are converged to about 5%, except beside narrow peaks and in dips. Those at the Fermi level are averaged over about 0.1 eV, so beside a steep edge they take in its tail.", "The rest of the states lies in shells that aren't named, such as most elements' outer s, or in no orbital, as between the atoms. Most metals' empty p shells aren't projected on, so their neighbours' counts and shares take in part of that weight.", "The empty d shell of Sr is projected on for the shares, and not for the counts.", "The d shell of Sr is wide enough to take in part of the neighbours' states, so its weight at the Fermi level can be too high.", "These states are calculated without spin–orbit coupling, which would split In 5p and Ir 5d."], "structure": {"cell": {"a": 11.071, "b": 4.327, "c": 7.882, "beta": 115.87}, "sites": [["Sr", "4i", 0.3538, 0, 0.2221], ["Ir", "4i", 0.3732, 0, 0.7942], ["In", "2a", 0, 0, 0], ["In", "4i", 0.1426, 0, 0.4448]], "relaxed_in": "r²SCAN", "starting_structure": "a calculated one from the Open Quantum Materials Database"}, "values": {"filled_shells": {"Ir 5d": {"electrons_per_atom": 8.4, "centre_eV": -2.04, "lower_mark_eV": -3.5, "upper_mark_eV": -0.9}, "In 5s": {"electrons_per_atom": 1.3, "centre_eV": -5.78, "lower_mark_eV": -8.1, "upper_mark_eV": -1.9}, "In 5p": {"electrons_per_atom": 2.3, "centre_eV": -2.81, "lower_mark_eV": -6.2, "upper_mark_eV": -0.5}}, "states_at_the_fermi_level_per_eV_per_atom": 0.37, "mean_states_per_eV_per_atom_in_ranges_from_the_fermi_level": {"−1.5 to 0 eV": 0.66, "−0.3 to 0 eV": 0.43, "0 to 0.3 eV": 0.4, "0 to 1.5 eV": 0.46}, "shares_at_the_fermi_level_percent": {"In 5p": 37, "Ir 5d": 26, "Sr 4d": 21, "In 5s": 5, "the rest": 11}, "states_at_the_fermi_level_per_eV_per_atom_of_its_element": {"Sr 4d": 0.27, "Ir 5d": 0.34, "In 5s": 0.04, "In 5p": 0.32}}, "ground_state": {"method": "r²SCAN", "program": "our DFT code", "energy_above_hull_meV_per_atom": 33, "magnetic_order": "none"}, "notes_on_the_results": {"notes": ["Within 1.5 eV of the Fermi level the density of states, per eV and atom and averaged over about 0.1 eV, is highest (1.02) at the lower end of that range. Within 1.5 eV of the Fermi level it is lowest (0.36) at +0.05 eV."]}, "run_times": {"this_property": ["Our DFT code, r²SCAN single point with density of states, 2 runs (7 atoms, 10×10×10 k-mesh, 18×18×18 k-mesh for the density of states): 80 to 81 s each on 16 vCPUs (AMD EPYC).", "Of these, the runs added for the analysis of the shells (methods run: r²SCAN) used 21 vCPU-minutes.", "Of these, the runs added for the analysis of the Fermi level (methods run: r²SCAN) used 22 vCPU-minutes.", "A calculation may also rest on runs that weren't added for it."]}}